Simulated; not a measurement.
{"fragment": "Rh(hfac)(CO)2", "formula": "RhC7HO4F6", "covered_by": "CH3*, 4 in the cell, or 2.5 a nm²", "abbreviations": {"hfac": "hexafluoroacetylacetonate, C5HO2F6"}, "face": "Rh(111)", "about": "Part of a network of reactions for the thermal atomic layer deposition of Rh on itself. The slab was cut from the crystal at rev-vdW-DF2's lattice (a = 3.811 Å), and is 6.6 Å thick, with its lowest 50% of atoms held. In rev-vdW-DF2's tests of this slab with Cl, CO and an adatom, a finer k-mesh than the energies' moved an energy of adsorption by up to 0.01 eV (0.6%), a wider cell (where the site was the same) by 0.04 eV (2.1%), and more held layers by 0.06 eV (3.0%), where the percentages are of those energies' mean size. The clean slab has no moment in rev-vdW-DF2, but r²SCAN+rVV10 has a magnetic state that is 3 meV an atom lower, which isn't used.", "method": "Plane-wave PAW DFT in our DFT code. rev-vdW-DF2 made the structures and vibrations, from starts that learned potentials proposed, and r²SCAN+rVV10, optB88-vdW and RPBE are single points on those structures. optB88-vdW is close kin to rev-vdW-DF2, so their agreement shows little. RPBE has no dispersion, so it binds large fragments too weakly, to the slab and to each other. A star marks what is adsorbed. Energies are electronic, with no zero-point energy unless they say so. PET-MAD ran with D3 dispersion. The slab is Rh100, with its lowest 50 atoms held, in a cell of 1.57 nm² by 25 Å, with a dipole correction. Its k-mesh is 2×2 shifted for structures and 3×3 for energies, which are extrapolated from a Gaussian smearing of 0.2 eV. Each energy had a search for lower electronic states. rev-vdW-DF2's also tested for a magnet, and the other methods have spin only where it found one. In a bond or a structure the slab's atoms are marked (s) and the layer's (l), and z is from the slab's highest atom under the layer alone. Atoms count as bonded within 1.22 times the sum of their covalent radii plus 0.1 Å, and hollows of different stacking aren't told apart. Wavenumbers are with the slab held still, so by the reduced mass the stretch of a bond to one of its atoms is too low, by up to about half where that atom is much the lighter. The layer is held still too, so the stretch of a heavy atom's bond to one of its light atoms can be several times too low. The layer's copies are spectators, and whatever the equation names is added to them. Every structure has that same count, which stay whole on the slab but are arranged anew, and its energy is taken against the layer alone, as its own search arranged it, which needn't be the lowest way. What is added can squeeze the spectators into the rest of a small cell, which can cost more than on a wide face at this coverage. Only a metal atom that is added, bare or in a complex, may bond to spectators, and not if one of its ligands is their like. Any other bond to one counts as another species, and so as another step. Whether such a layer would form, or last at a process's temperature, isn't tested here.", "the_layer_alone_in_rev-vdW-DF2": {"copies_by_their_bonds": {"C to 3 Rh": 4}}, "known_errors": ["Against 9 binding energies of H, O and small molecules on Ru, Rh and Ir, derived from measurements, the mean absolute error was 0.33 eV (29% of the mean size) in rev-vdW-DF2, 0.49 (43%) in r²SCAN+rVV10, 0.33 (29%) in optB88-vdW and 0.29 (25%) in RPBE. In rev-vdW-DF2, all of them were too strong. RPBE's error is mostly that of NH₃ and two alkanes, which it binds too weakly or not at all. In rev-vdW-DF2, 7 differences between them of over 0.2 eV (0.61 on average) were 25% off, and 100% had the right sign. So rev-vdW-DF2 missed our pass mark (0.2 eV and 25%, with differences under 50% off and 85% right in sign). Trends between faces are barely tested. No measured case had a halogen, a precursor or a large ligand, or was on Mo or a compound.", "In all 26 whole reactions that were checked against tabulated enthalpies (of metal halides, carbonyls and RuO₄), all four methods put the way from the gaseous precursor to the film too far uphill, by a mean 1.6 to 1.9 eV a molecule (47% to 57% of the mean size). Their spread doesn't show this error, and how it's shared among the steps is unknown.", "That check is of clean faces. Among spectators only two values were checked, water's binding among O on Ru and CO's barrier to burning among O on Rh (with 0.44 of a layer, against the measured 0.5), and the mean absolute error was 0.18 eV (20% of the mean size) in rev-vdW-DF2, 0.33 (37%) in r²SCAN+rVV10, 0.18 (21%) in optB88-vdW and 0.27 (30%) in RPBE. These are too few for a pass.", "A lower arrangement may exist. A fragment that is no step's reactant has seldom had such a start.", "Of 161 random states and tops on covered faces, a search twice as long from another seed found one lower by over 0.1 eV for 29 (18%), by 1.12 eV at most, and only a higher one for 25. It found one for 1 of the 2 that had none.", "In 14 random cases with no spin in the narrower cells, VASP's r²SCAN+rVV10 gave the saddles' heights over their two ends within 0.008 eV of this program's on average (1.0% of their mean size), and 0.04 eV at worst."], "search": "The learned potential PET-MAD relaxed 56 starts, and then 32 changes to the lowest. The starts brought the free molecule down onto the layer or into a hole in it, or took its poses from the clean face, so a lower form may lie behind a barrier. Another learned potential relaxed the lowest again. DFT relaxed 4 of the proposed structures.", "reaction": "Rh(hfac)(CO)2(g) → Rh(hfac)(CO)2*", "its_energy_eV": {"covered": {"rev-vdW-DF2": -3.46, "r²SCAN+rVV10": -4.26, "optB88-vdW": -3.66, "RPBE": -0.44, "range": "3.82 eV, 129% of their mean size (0.80 eV without RPBE)", "signs": "agree"}, "clean": {"rev-vdW-DF2": -3.38, "r²SCAN+rVV10": -4.25, "optB88-vdW": -3.41, "RPBE": -0.41}}, "rise_from_the_clean_face_eV": {"rev-vdW-DF2": -0.08, "r²SCAN+rVV10": -0.01, "optB88-vdW": -0.25, "RPBE": -0.03, "range": "0.24 eV, of values near zero (0.24 eV without RPBE)", "signs": "too near zero to tell"}, "entrance": "PET-MAD pressed the molecule through the layer onto the slab and lifted it off in several ways, and DFT relaxed only the highest point of the lowest one or two, with the height of its centre held and springs that keep its bonds from stretching far, which can raise it. A point whose layer then moved by over 0.8 Å is passed over, so the easiest way in may be lower. It lay 3.6 Å from the slab, and at -0.67 eV against the free molecule in rev-vdW-DF2. So no clear barrier over the gas was seen, but the potential may hide one further in.", "in_rev-vdW-DF2": {"bonded": "Rh to 3 Rh; C to 1 Rh (×5); O to 1 Rh", "bonded_on_the_clean_face": "Rh to 3 Rh; C to 1 Rh (×5); O to 1 Rh", "bonds_to_the_slab_Å": {"Rh1–Rh(s)": [2.49, 2.67, 2.74], "C2–Rh(s)": [1.97], "C4–Rh(s)": [1.97], "C7–Rh(s)": [2.19], "C8–Rh(s)": [2.24], "C10–Rh(s)": [2.15], "O11–Rh(s)": [2.36]}, "own_bonds_Å": {"Rh1–C2": 2.0, "C2–O3": 1.18, "Rh1–C4": 2.02, "C4–O5": 1.18, "Rh1–O6": 2.09, "O6–C7": 1.34, "C7–C8": 1.47, "C8–C10": 1.45, "Rh1–O11": 2.15, "C10–O11": 1.35, "C10–C12": 1.54, "C12–F13": 1.36, "C12–F14": 1.35, "C12–F15": 1.36, "C7–C16": 1.54, "C16–F17": 1.35, "C16–F18": 1.36, "C16–F19": 1.36}, "bader_charge_e": -1.1, "bader_charges_e": {"Rh1": 0.65, "C2": 0.82, "O3": -1.09, "C4": 0.83, "O5": -1.09, "O6": -1.02, "C7": 0.6, "C8": -0.1, "C10": 0.58, "O11": -1.01, "C12": 1.73, "F13": -0.64, "F14": -0.61, "F15": -0.64, "C16": 1.73, "F17": -0.64, "F18": -0.65, "F19": -0.62}, "work_function_eV": {"the_layer_alone": 4.51, "with_it": 5.31}, "wavenumbers_cm-1": "41 55 59 64 68 70 76 83 93 118 138 158 161 185 208 211 219 238 241 272 293 336 370 392 393 396 414 447 465 479 481 490 503 510 551 567 612 627 658 717 763 793 886 973 1016 1055 1065 1079 1082 1156 1198 1216 1258 1381 1781 1802 3054", "to_the_nearest_spectators_Å": ["O3–H(l) 2.38", "F18–H(l) 2.67", "F13–H(l) 2.76"], "structure_Å": "Rh1 0.00 0.00 2.05; C2 -1.44 1.39 2.15; O3 -1.88 1.95 3.09; C4 1.38 1.47 2.07; O5 1.91 2.07 2.94; O6 -1.45 -1.47 2.37; C7 -1.23 -2.78 2.19; C8 0.12 -3.38 2.12; H9 0.14 -4.42 2.47; C10 1.41 -2.72 2.19; O11 1.64 -1.39 2.19; C12 2.44 -3.43 3.08; F13 3.72 -3.09 2.78; F14 2.24 -3.08 4.37; F15 2.37 -4.79 3.02; C16 -2.19 -3.57 3.11; F17 -3.47 -3.19 2.95; F18 -2.13 -4.92 2.92; F19 -1.87 -3.35 4.41; Rh(s) -0.16 -1.02 -0.21; Rh(s) -1.51 1.31 0.18; Rh(s) 1.25 1.34 0.11; Rh(s) -1.51 -3.33 0.10; Rh(s) 1.19 -3.37 0.16; Rh(s) 2.54 -1.04 0.03; H(l) -3.43 3.45 2.08; H(l) -0.92 -7.27 2.55; H(l) 5.69 -1.29 2.07"}, "run_times": ["a search for a fragment's layers with the learned potential PET-MAD (200 atoms): 8,396 s on 16 vCPUs (Intel Xeon).", "anneals by molecular dynamics, and relaxations with a learned potential, and not DFT (116 atoms): 115 s on one shared H100.", "relaxations with a learned potential, and not DFT, 2 runs (116 to 135 atoms): 1 to 3 s each on one shared H100.", "rev-vdW-DF2 relaxation of a slab in our DFT code, 9 runs (116 to 135 atoms): 98 to 674 s each on 16 vCPUs (AMD EPYC, Intel Xeon).", "rev-vdW-DF2 single point on a slab in our DFT code, with a search for lower electronic states, 5 runs (116 to 135 atoms): 235 to 1,912 s each on 16 vCPUs (AMD EPYC, Intel Xeon).", "a search for a fragment's poses with the learned potential PET-MAD (119 atoms): 3,265 s on 16 vCPUs (Intel Xeon).", "a search for a fragment's poses among spectators with the learned potential PET-MAD (135 atoms): 2,412 s on 16 vCPUs (Intel Xeon).", "r²SCAN+rVV10 single point on a slab in our DFT code, with a search for lower electronic states, 3 runs (116 to 135 atoms): 394 to 2,014 s each on 16 vCPUs (AMD EPYC, Intel Xeon).", "optB88-vdW single point on a slab in our DFT code, with a search for lower electronic states, 3 runs (116 to 135 atoms): 125 to 285 s each on 16 vCPUs (AMD EPYC, Intel Xeon).", "RPBE single point on a slab in our DFT code, with a search for lower electronic states, 3 runs (116 to 135 atoms): 110 to 366 s each on 16 vCPUs (AMD EPYC, Intel Xeon).", "rev-vdW-DF2 force constants of an adsorbate by finite differences in our DFT code, 4 runs (135 atoms): 1,129 to 1,326 s each on 16 vCPUs (AMD EPYC).", "rev-vdW-DF2 relaxation with a molecule's height held in our DFT code, with the learned potential PET-MAD choosing the steps (135 atoms): 692 s on 16 vCPUs (Intel Xeon)."]}